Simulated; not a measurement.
{"formula": "MgS", "space_group": "Fm-3m", "property": "a first look at the mean thermal expansion and, from orthorhombic up, each axis's", "method": {"name": "quasi-harmonic phonons in a learned potential, starting from the crystal as relaxed in r²SCAN", "program": "the learned potential PET-MAD", "settings": {"potential": "PET-MAD"}, "run_in": "PET-MAD", "by_quantity": ["bulk modulus: PET-MAD, Reuss's bound at 300 K, on a structure that the potential relaxed and DFT didn't", "Grüneisen parameter, linear thermal expansion: PET-MAD, quasi-harmonic to first order, on a structure that the potential relaxed and DFT didn't, at 300 K", "heat capacity: PET-MAD, quasi-harmonic to first order, at constant pressure, on a structure that the potential relaxed and DFT didn't, at 300 K", "mean linear thermal expansion: PET-MAD, quasi-harmonic to first order, on a structure that the potential relaxed and DFT didn't"], "in_general": "The potential, not DFT, relaxes the crystal, whose phonons are calculated with it pulled and pushed. Grüneisen's relation gives the expansion, at the volume of 0 K. A potential's phonons can change erratically with strain. Which axis expands most is often wrong. The potential gives the forces and stresses. Our own scripts relax the crystal and take its compliance and force constants by finite differences, phonopy interpolates those, and the scripts sum over the modes.", "caveats": ["This first-order formula was chosen here over the full quasi-harmonic one because it matched measured expansions better, and this crystal may have been among those compared."]}, "values": {"mean_linear_thermal_expansion_at_300_K_by_a_learned_potential_in_10⁻⁶/K": 14.5, "mean_linear_thermal_expansion_from_300_to_1000_K_by_a_learned_potential_in_10⁻⁶/K": 15.6, "mean_Grüneisen_parameter_at_300_K_by_a_learned_potential": 1.65, "thermal_pressure_coefficient_at_300_K_by_a_learned_potential_in_MPa/K": 3.47, "Reuss_bulk_modulus_at_300_K_by_a_learned_potential_in_GPa": "77.3 (and 81.9 at 0 K without vibrations)", "heat_capacity_at_constant_pressure_at_300_K_by_a_learned_potential_in_J/(K·mol_of_atoms)": 23.0, "thermal_expansion_along_a_at_300_K_by_a_learned_potential_in_10⁻⁶/K": 14.5, "thermal_expansion_along_b_at_300_K_by_a_learned_potential_in_10⁻⁶/K": 14.5, "thermal_expansion_along_c_at_300_K_by_a_learned_potential_in_10⁻⁶/K": 14.5}, "structure": {"cell": {"a": 5.204}, "sites": [["Mg", "4a", 0, 0, 0], ["S", "4b", 0.5, 0.5, 0.5]], "relaxed_in": "r²SCAN", "starting_structure": "a measured one from the Crystallography Open Database"}, "notes_on_the_results": {"notes": ["Thermal expansion, quasi-harmonic to first order, in the learned potential PET-MAD, which learned r²SCAN. The potential itself relaxed the crystal, to 17.64 Å³ per atom, and every value here is for that structure, which DFT didn't relax. The phonons are on a dense mesh, with the crystal pulled and pushed a little. It leaves out electrons, spins, defects, melting and other changes of phase, and any anharmonicity beyond the modes' shift with strain.", "At 300 K the mean linear coefficient is 14.5 × 10⁻⁶/K. The mean coefficient is 7.1 at 100 K, 12.8 at 200 K, 15.2 at 400 K, 15.5 at 500 K, 15.8 at 700 K and 16.0 at 1000 K, and averages 15.6 from 300 to 1000 K. The modes and the stiffness are kept as at 0 K, so a real crystal's coefficient usually rises further when hot.", "At 300 K the coefficient is the mean Grüneisen parameter, 1.65, times the heat capacity, 2.10 J/(K cm³), over three times the bulk modulus, 79.6 GPa by Reuss's bound, all at the volume that zero-point motion gives at 0 K. The first two multiply to the thermal pressure coefficient, by which the pressure rises at fixed volume: 3.47 MPa/K.", "The lowest third of the modes, at 155 cm⁻¹ on average and with 58% of their kinetic energy on Mg, have a Grüneisen parameter of 1.13, and add 3.5 × 10⁻⁶/K to the mean coefficient. For the middle third (224 cm⁻¹, 53% on S) those are 2.08 and 6.1, and for the highest (295 cm⁻¹, 56% on S) 1.76 and 4.9.", "Zero-point motion changes the static crystal's volume by +0.80%, and warming to 300 K by a further +0.80%. That takes the bulk modulus from the static crystal's 81.9 GPa to 77.3. The heat capacity at 300 K is 22.5 J/(K·mol of atoms) at constant volume, and 23.0 at constant pressure."]}, "run_times": {"this_calculation": ["The learned potential PET-MAD, relaxation (2 atoms): 17 s on 4 vCPUs (AMD EPYC).", "The learned potential PET-MAD, relaxation, and quasi-harmonic phonons in supercells (2-atom unit cell): 52 s on 4 vCPUs (AMD EPYC).", "Together these used 4.6 vCPU-minutes."]}}